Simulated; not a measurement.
{"series": "Ions by the loss of X from Si(NEt2)X2, in the gas", "what_changes": "the ligand X", "about": "These values are gathered from the members' own records, and the series may have further members that aren't given here. A pair of members is compared in the methods that have both. The methods disagree on it if two put it in opposite orders, each by more than any stated margin, and it's otherwise too close to tell if one is within that margin. Signs are counted likewise. A percentage is null where the mean size is within the margin. Agreement between methods doesn't show that they're right.", "quantities": [{"quantity": "the threshold at 0 K of dissociative attachment, with the electron on what is lost, in eV", "methods_and_checks": ["A threshold is the least energy that an electron has to bring for the parts at rest, with no barrier or resonance calculated, and a negative one means that the step gives out energy. Single points in PySCF, in a triple-zeta basis with diffuse functions (quadruple zeta for CCSD(T)), on ωB97X-D3(BJ) structures, with a shared spin–orbit shift and, unless the value is vertical, zero-point energy. A member may never have been made. Each ion has the lowest form that any start reached. Other isomers weren't searched for, and may lie lower. Thresholds of attachment aren't checked against measurements."], "members": [{"member": "e⁻ + SiH2(NEt2) → SiH(NEt2) + H⁻ (X = H)", "ωB97M-V": 1.27, "PBE0-D3(BJ)": 1.63, "r²SCAN-D4": 1.67, "B2GP-PLYP-D3(BJ)": 1.61, "CCSD(T)": 1.37}, {"member": "e⁻ + SiMe2(NEt2) → SiMe(NEt2) + CH3⁻ (X = Me)", "ωB97M-V": 1.9, "PBE0-D3(BJ)": 2.24, "r²SCAN-D4": 2.25, "B2GP-PLYP-D3(BJ)": 2.06, "CCSD(T)": 1.93}, {"member": "e⁻ + SiF2(NEt2) → SiF(NEt2) + F⁻ (X = F)", "ωB97M-V": 1.0, "PBE0-D3(BJ)": 1.28, "r²SCAN-D4": 1.45, "B2GP-PLYP-D3(BJ)": 1.14, "CCSD(T)": 1.13}, {"member": "e⁻ + SiCl2(NEt2) → SiCl(NEt2) + Cl⁻ (X = Cl)", "ωB97M-V": -0.99, "PBE0-D3(BJ)": -0.67, "r²SCAN-D4": -0.6, "B2GP-PLYP-D3(BJ)": -0.83, "CCSD(T)": -0.91}, {"member": "e⁻ + Si(NEt2)(OMe)2 → Si(NEt2)(OMe) + OCH3⁻ (X = OMe, methoxo)", "ωB97M-V": 1.12, "PBE0-D3(BJ)": 1.33, "r²SCAN-D4": 1.42, "B2GP-PLYP-D3(BJ)": 1.28}], "agreement": {"margin": 0.05, "all methods": {"on_each_member's_sign": {"agree": 5, "disagree": 0}, "on_each_pair's_order": {"agree": 9, "disagree": 0, "too_close_to_tell": 1}}, "PBE0-D3(BJ) against ωB97M-V": {"on_each_member's_sign": {"agree": 5, "disagree": 0}, "on_each_pair's_order": {"agree": 9, "disagree": 0, "too_close_to_tell": 1}, "mean_difference": 0.302, "mean_absolute_difference_as_percent_of_the_mean_size": 24.0, "mean_absolute_difference_in_changes_between_members_as_percent_of_their_mean_size": 6.0}, "r²SCAN-D4 against ωB97M-V": {"on_each_member's_sign": {"agree": 5, "disagree": 0}, "on_each_pair's_order": {"agree": 9, "disagree": 0, "too_close_to_tell": 1}, "mean_difference": 0.378, "mean_absolute_difference_as_percent_of_the_mean_size": 30.1, "mean_absolute_difference_in_changes_between_members_as_percent_of_their_mean_size": 5.8}, "B2GP-PLYP-D3(BJ) against ωB97M-V": {"on_each_member's_sign": {"agree": 5, "disagree": 0}, "on_each_pair's_order": {"agree": 10, "disagree": 0}, "mean_difference": 0.192, "mean_absolute_difference_as_percent_of_the_mean_size": 15.3, "mean_absolute_difference_in_changes_between_members_as_percent_of_their_mean_size": 6.6}, "CCSD(T) against ωB97M-V": {"on_each_member's_sign": {"agree": 4, "disagree": 0}, "on_each_pair's_order": {"agree": 6, "disagree": 0}, "mean_difference": 0.085, "mean_absolute_difference_as_percent_of_the_mean_size": 6.6, "mean_absolute_difference_in_changes_between_members_as_percent_of_their_mean_size": 3.6}}}, {"quantity": "the threshold at 0 K of dissociative ionisation, in eV", "methods_and_checks": ["A threshold is the least energy that an electron has to bring for the parts at rest, with no barrier or resonance calculated, and a negative one means that the step gives out energy. Single points in PySCF, in a triple-zeta basis with diffuse functions (quadruple zeta for CCSD(T)), on ωB97X-D3(BJ) structures, with a shared spin–orbit shift and, unless the value is vertical, zero-point energy. A member may never have been made. Each ion has the lowest form that any start reached. Other isomers weren't searched for, and may lie lower. The check that follows covers only the members that are marked as within it. On 16 measured thresholds of dissociative ionisation (of halomethanes, three hydrides and three carbonyls), ωB97M-V is off by a mean of 0.25 eV (2.1%), which passes the limit of 3% that was set beforehand, as do its trends."], "members": [{"member": "e⁻ + SiH2(NEt2) → SiH(NEt2)⁺ + H + 2 e⁻ (X = H)", "ωB97M-V": 9.89, "PBE0-D3(BJ)": 9.86, "r²SCAN-D4": 9.88, "B2GP-PLYP-D3(BJ)": 9.82, "CCSD(T)": 9.96}, {"member": "e⁻ + SiMe2(NEt2) → SiMe(NEt2)⁺ + CH3 + 2 e⁻ (X = Me)", "ωB97M-V": 9.38, "PBE0-D3(BJ)": 9.37, "r²SCAN-D4": 9.21, "B2GP-PLYP-D3(BJ)": 9.3, "CCSD(T)": 9.45}, {"member": "e⁻ + SiF2(NEt2) → SiF(NEt2)⁺ + F + 2 e⁻ (X = F)", "ωB97M-V": 12.84, "PBE0-D3(BJ)": 12.94, "r²SCAN-D4": 13.12, "B2GP-PLYP-D3(BJ)": 13.05, "CCSD(T)": 13.11}, {"member": "e⁻ + SiCl2(NEt2) → SiCl(NEt2)⁺ + Cl + 2 e⁻ (X = Cl)", "ωB97M-V": 10.99, "PBE0-D3(BJ)": 11.0, "r²SCAN-D4": 11.0, "B2GP-PLYP-D3(BJ)": 10.93, "CCSD(T)": 11.01}, {"member": "e⁻ + Si(NEt2)(OMe)2 → Si(NEt2)(OMe)⁺ + OCH3 + 2 e⁻ (X = OMe, methoxo)", "ωB97M-V": 10.49, "PBE0-D3(BJ)": 10.37, "r²SCAN-D4": 10.36, "B2GP-PLYP-D3(BJ)": 10.52}], "agreement": {"margin": 0.05, "all methods": {"on_each_member's_sign": {"agree": 5, "disagree": 0}, "on_each_pair's_order": {"agree": 10, "disagree": 0}}, "PBE0-D3(BJ) against ωB97M-V": {"on_each_member's_sign": {"agree": 5, "disagree": 0}, "on_each_pair's_order": {"agree": 10, "disagree": 0}, "mean_difference": -0.01, "mean_absolute_difference_as_percent_of_the_mean_size": 0.5, "mean_absolute_difference_in_changes_between_members_as_percent_of_their_mean_size": 6.0}, "r²SCAN-D4 against ωB97M-V": {"on_each_member's_sign": {"agree": 5, "disagree": 0}, "on_each_pair's_order": {"agree": 10, "disagree": 0}, "mean_difference": -0.004, "mean_absolute_difference_as_percent_of_the_mean_size": 1.1, "mean_absolute_difference_in_changes_between_members_as_percent_of_their_mean_size": 13.0}, "B2GP-PLYP-D3(BJ) against ωB97M-V": {"on_each_member's_sign": {"agree": 5, "disagree": 0}, "on_each_pair's_order": {"agree": 10, "disagree": 0}, "mean_difference": 0.006, "mean_absolute_difference_as_percent_of_the_mean_size": 0.8, "mean_absolute_difference_in_changes_between_members_as_percent_of_their_mean_size": 8.5}, "CCSD(T) against ωB97M-V": {"on_each_member's_sign": {"agree": 4, "disagree": 0}, "on_each_pair's_order": {"agree": 6, "disagree": 0}, "mean_difference": 0.107, "mean_absolute_difference_as_percent_of_the_mean_size": 1.0, "mean_absolute_difference_in_changes_between_members_as_percent_of_their_mean_size": 6.5}}}, {"quantity": "the threshold at 0 K of dissociative attachment, with the electron on what remains, in eV", "methods_and_checks": ["A threshold is the least energy that an electron has to bring for the parts at rest, with no barrier or resonance calculated, and a negative one means that the step gives out energy. Single points in PySCF, in a triple-zeta basis with diffuse functions (quadruple zeta for CCSD(T)), on ωB97X-D3(BJ) structures, with a shared spin–orbit shift and, unless the value is vertical, zero-point energy. A member may never have been made. Each ion has the lowest form that any start reached. Other isomers weren't searched for, and may lie lower. Thresholds of attachment aren't checked against measurements."], "members": [{"member": "e⁻ + SiH2(NEt2) → SiH(NEt2)⁻ + H (X = H)", "ωB97M-V": 2.03, "PBE0-D3(BJ)": 2.01, "r²SCAN-D4": 2.06, "B2GP-PLYP-D3(BJ)": 2.1, "CCSD(T)": 2.02}, {"member": "e⁻ + SiCl2(NEt2) → SiCl(NEt2)⁻ + Cl (X = Cl)", "ωB97M-V": 2.47, "PBE0-D3(BJ)": 2.53, "r²SCAN-D4": 2.6, "B2GP-PLYP-D3(BJ)": 2.52, "CCSD(T)": 2.43}], "agreement": {"margin": 0.05, "all methods": {"on_each_member's_sign": {"agree": 2, "disagree": 0}, "on_each_pair's_order": {"agree": 1, "disagree": 0}}, "PBE0-D3(BJ) against ωB97M-V": {"on_each_member's_sign": {"agree": 2, "disagree": 0}, "on_each_pair's_order": {"agree": 1, "disagree": 0}, "mean_difference": 0.02, "mean_absolute_difference_as_percent_of_the_mean_size": 1.8, "mean_absolute_difference_in_changes_between_members_as_percent_of_their_mean_size": 18.2}, "r²SCAN-D4 against ωB97M-V": {"on_each_member's_sign": {"agree": 2, "disagree": 0}, "on_each_pair's_order": {"agree": 1, "disagree": 0}, "mean_difference": 0.08, "mean_absolute_difference_as_percent_of_the_mean_size": 3.6, "mean_absolute_difference_in_changes_between_members_as_percent_of_their_mean_size": 22.7}, "B2GP-PLYP-D3(BJ) against ωB97M-V": {"on_each_member's_sign": {"agree": 2, "disagree": 0}, "on_each_pair's_order": {"agree": 1, "disagree": 0}, "mean_difference": 0.06, "mean_absolute_difference_as_percent_of_the_mean_size": 2.7, "mean_absolute_difference_in_changes_between_members_as_percent_of_their_mean_size": 4.5}, "CCSD(T) against ωB97M-V": {"on_each_member's_sign": {"agree": 2, "disagree": 0}, "on_each_pair's_order": {"agree": 1, "disagree": 0}, "mean_difference": -0.025, "mean_absolute_difference_as_percent_of_the_mean_size": 1.1, "mean_absolute_difference_in_changes_between_members_as_percent_of_their_mean_size": 6.8}}}]}